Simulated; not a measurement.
{"formula": "Zr5CoRu4", "space_group": "P4/mmm", "property": "magnetic ground state among collinear orders", "method": {"name": "r²SCAN", "program": "dft", "known_error": "On metals of V to Ni other than oxides and halides in our tests, it told rightly whether a magnet has a net moment or is an antiferromagnet in 82 of 96, made strong magnets' net moments 14% too large on average, and gave moments to 13 of 22 that have no magnetic order. Its competing phases and elements may have used any of our builds. Put on one zero, their energies agreed within 0.13 meV per atom in nine of ten, but about one magnetic run in fifty ended in another state."}, "notes": ["The moments are spins alone, and a site's is that within a sphere whose radius is about 0.4 of its atom's shortest bond.", "A label such as Zr3 counts that element's sites, in the structure's order.", "The polarisation is averaged over about 0.1 eV.", "Moments that are too large can reverse the polarisation's sign, as they do in iron.", "r²SCAN puts the magnetic metals Cr, Fe and Co too low in energy beside many of their compounds, so one that has been made can seem unstable, most of all where that element is among its competing phases.", "In our tests r²SCAN made most magnetic metals' net moments too large, a few by over half. A weak moment can be several times too large, and even a large one may not be real."], "caution": "Some of these results are doubtful; see the notes after them.", "structure": {"cell": {"a": 3.245, "c": 16.326}, "sites": [["Zr", "1a", 0, 0, 0], ["Zr", "2g", 0, 0, 0.2009], ["Zr", "2g", 0, 0, 0.4018], ["Co", "1d", 0.5, 0.5, 0.5], ["Ru", "2h", 0.5, 0.5, 0.1003], ["Ru", "2h", 0.5, 0.5, 0.3005]], "relaxed_in": "r²SCAN", "starting_structure": "a calculated one from the Alexandria database"}, "values": {"magnetic_order": "ferromagnetic", "kind_of_order_is_decided_in_this_method": false, "net_moment_μB_per_formula_unit": 1.34, "magnetisation_T": 0.091, "site_moments_μB": {"Zr3": -0.07, "Co": 1.61, "Ru1": 0.04, "Ru2": 0.04}, "spin_polarisation_at_fermi_level_percent": 29, "list_of_orders": [{"order": "parallel spins", "energy_meV_per_magnetic_atom": 0}, {"order": "spins opposed in none of the Co–Co pairs at 3.24 Å, none at 4.59 Å and all at 16.33 Å", "energy_meV_per_magnetic_atom": 1.5}, {"order": "spins opposed in 1/4 of the Co–Co pairs at 3.24 Å, half at 4.59 Å and none at 16.33 Å", "energy_meV_per_magnetic_atom": 24}, {"order": "spins opposed in half of the Co–Co pairs at 3.24 Å, half at 4.59 Å and none at 16.33 Å", "energy_meV_per_magnetic_atom": 49}, {"order": "spins opposed in all of the Co–Co pairs at 3.24 Å, none at 4.59 Å and none at 16.33 Å", "energy_meV_per_magnetic_atom": 110}]}, "ground_state": {"method": "r²SCAN", "program": "dft", "energy_above_hull_meV_per_atom": 6}, "notes_on_the_results": {"notes": ["By their coarse meshes of k-points, the list's energies can be several meV off.", "The magnetic order is undecided, since the lowest states are too close to rank with confidence. One of them has opposed spins and no net moment, and the values are for another.", "This is the lowest state found from nine collinear starts. The list's distances and energies, per Co, are from rougher runs with fewer k-points, on the structure relaxed from parallel spins. With the full k-points, and relaxed only where that promised a gain, the best other state lies 1.9 meV per Co higher. The list leaves out further states, from +65 up."]}}